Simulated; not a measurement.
{"series": "Core levels after a step on several surfaces: first Me is adsorbed alone; and in this step it breaks at its C–H bond", "what_changes": "the surface", "about": "These values are gathered from the members' own records, and the series may have further members that aren't given here. A pair of members is compared in the methods that have both. The methods disagree on it if two put it in opposite orders, each by more than any stated margin, and it's otherwise too close to tell if one is within that margin. Signs are counted likewise. A percentage is null where the mean size is within the margin. Agreement between methods doesn't show that they're right.", "quantities": [{"quantity": "C 1s binding energy from the Fermi level, in eV", "methods_and_checks": ["Plane-wave PAW DFT in VASP 6.6.1, as the difference of total energies with and without a core hole, corrected on a surface for the hole's periodic images. Each functional takes the same structure, which r²SCAN+rVV10 in our DFT code relaxed, mostly from a learned potential's proposal. Each element's binding energies are tied to one measured line, so the functionals' agreement on their size shows little, and it's their changes between members that test them. The runs have a frozen core, and on our test molecules r²SCAN's 2p shifts of Al, Si, P and S were on average 6 to 7% larger than all-electron PySCF's, by up to 0.6 eV, and some metals' were off by as large a share or more. A small shift whose initial- and final-state parts nearly cancel can be off by a larger one. A member with unlike atoms of an element gives the sort that its note names. Unless the quantity names an element, that atom can be of another element from one member to the next, as the one that binds comes first. Outside metals each face has its own zero, its vacuum level, so a change of binding energy between faces includes that of their potentials, and spectra wouldn't show it as it stands. Members can differ in their site and coverage, and their own records have the known errors."], "members": [{"member": "bare Al(111)", "note": "1s of C in CH2, bonded to 2 H, and to 2 Al of the surface; its sort is unchecked against measurements", "r²SCAN": 282.46, "RPBE": 282.57, "PBEsol": 282.73}, {"member": "bare Cu(111)", "note": "1s of C in CH2, bonded to 2 H, and to 3 Cu of the surface", "r²SCAN": 282.56, "RPBE": 282.71, "PBEsol": 282.85}, {"member": "bare Ir(111)", "note": "1s of C in CH2, bonded to 2 H, and to 2 Ir of the surface", "r²SCAN": 283.02, "RPBE": 283.12, "PBEsol": 283.22}, {"member": "bare Mo(110)", "note": "1s of C in CH2, bonded to 2 H, and to 3 Mo of the surface", "r²SCAN": 283.34, "RPBE": 283.44, "PBEsol": 283.57}, {"member": "bare Rh(111)", "note": "1s of C in CH2, bonded to 2 H, and to 3 Rh of the surface", "r²SCAN": 283.62, "RPBE": 283.72, "PBEsol": 283.84}, {"member": "bare Ru(0001)", "note": "1s of C in CH2, bonded to 2 H, and to 3 Ru of the surface", "r²SCAN": 283.51, "RPBE": 283.61, "PBEsol": 283.73}, {"member": "bare W(110)", "note": "1s of C in CH2, bonded to 2 H, and to 3 W of the surface; its sort is unchecked against measurements", "r²SCAN": 283.55, "RPBE": 283.64, "PBEsol": 283.77}], "agreement": {"margin": 0.1, "all methods": {"on_each_member's_sign": {"agree": 7, "disagree": 0}, "on_each_pair's_order": {"agree": 18, "disagree": 0, "too_close_to_tell": 3}}, "RPBE against r²SCAN": {"on_each_member's_sign": {"agree": 7, "disagree": 0}, "on_each_pair's_order": {"agree": 18, "disagree": 0, "too_close_to_tell": 3}, "mean_difference": 0.107, "mean_absolute_difference_as_percent_of_the_mean_size": 0.0, "mean_absolute_difference_in_changes_between_members_as_percent_of_their_mean_size": 3.4}, "PBEsol against r²SCAN": {"on_each_member's_sign": {"agree": 7, "disagree": 0}, "on_each_pair's_order": {"agree": 18, "disagree": 0, "too_close_to_tell": 3}, "mean_difference": 0.236, "mean_absolute_difference_as_percent_of_the_mean_size": 0.1, "mean_absolute_difference_in_changes_between_members_as_percent_of_their_mean_size": 6.4}}}, {"quantity": "shift from the substrate's own line, of a surface atom that the species has changed, in eV", "methods_and_checks": ["Plane-wave PAW DFT in VASP 6.6.1, as the difference of total energies with and without a core hole, corrected on a surface for the hole's periodic images. Each functional takes the same structure, which r²SCAN+rVV10 in our DFT code relaxed, mostly from a learned potential's proposal. Each element's binding energies are tied to one measured line, so the functionals' agreement on their size shows little, and it's their changes between members that test them. The runs have a frozen core, and on our test molecules r²SCAN's 2p shifts of Al, Si, P and S were on average 6 to 7% larger than all-electron PySCF's, by up to 0.6 eV, and some metals' were off by as large a share or more. A small shift whose initial- and final-state parts nearly cancel can be off by a larger one. A member with unlike atoms of an element gives the sort that its note names. Unless the quantity names an element, that atom can be of another element from one member to the next, as the one that binds comes first. Outside metals each face has its own zero, its vacuum level, so a change of binding energy between faces includes that of their potentials, and spectra wouldn't show it as it stands. Members can differ in their site and coverage, and their own records have the known errors."], "members": [{"member": "bare Al(111)", "note": "2p3/2 of surface Al bonded to 8 Al, and to C of the species; its sort is unchecked against measurements", "r²SCAN": 0.01, "RPBE": 0.04, "PBEsol": 0.05}, {"member": "bare Cu(111)", "note": "2p3/2 of surface Cu bonded to 9 Cu, and to C of the species", "r²SCAN": -0.09, "RPBE": -0.08, "PBEsol": -0.07}, {"member": "bare Ir(111)", "note": "4f7/2 of surface Ir bonded to 9 Ir, and to C of the species", "r²SCAN": -0.25, "RPBE": -0.24, "PBEsol": -0.24}, {"member": "bare Mo(110)", "note": "3d5/2 of surface Mo bonded to 10 Mo, and to C of the species", "r²SCAN": -0.07, "RPBE": -0.1, "PBEsol": -0.11}, {"member": "bare Rh(111)", "note": "3d5/2 of surface Rh bonded to H and 9 Rh, and to C of the species", "r²SCAN": -0.08, "RPBE": -0.1, "PBEsol": -0.13}, {"member": "bare Ru(0001)", "note": "3d5/2 of surface Ru bonded to H and 9 Ru, and to C of the species", "r²SCAN": -0.2, "RPBE": -0.19, "PBEsol": -0.2}, {"member": "bare W(110)", "note": "4f7/2 of surface W bonded to 10 W, and to C of the species; its sort is unchecked against measurements", "r²SCAN": -0.13, "RPBE": -0.15, "PBEsol": -0.14}], "agreement": {"margin": 0.1, "all methods": {"on_each_member's_sign": {"agree": 3, "disagree": 0, "too_close_to_tell": 4}, "on_each_pair's_order": {"agree": 7, "disagree": 0, "too_close_to_tell": 14}}, "RPBE against r²SCAN": {"on_each_member's_sign": {"agree": 3, "disagree": 0, "too_close_to_tell": 4}, "on_each_pair's_order": {"agree": 7, "disagree": 0, "too_close_to_tell": 14}, "mean_difference": -0.00143, "mean_absolute_difference_as_percent_of_the_mean_size": 15.7, "mean_absolute_difference_in_changes_between_members_as_percent_of_their_mean_size": 24.8}, "PBEsol against r²SCAN": {"on_each_member's_sign": {"agree": 3, "disagree": 0, "too_close_to_tell": 4}, "on_each_pair's_order": {"agree": 7, "disagree": 0, "too_close_to_tell": 14}, "mean_difference": -0.00429, "mean_absolute_difference_as_percent_of_the_mean_size": 20.5, "mean_absolute_difference_in_changes_between_members_as_percent_of_their_mean_size": 37.6}}}]}